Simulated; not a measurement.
{"formula": "BaSrCd2F8", "space_group": "I-4", "property": "band gap", "method": {"name": "HSE06, without phonons or spin–orbit coupling, but for the values that name the coupling", "program": "dft"}, "values": {"band_gap_eV": 6.56, "gap_type": "direct", "valence_top_at": "Γ", "conduction_bottom_at": "Γ", "least_direct_gap_eV": 6.56, "band_gap_with_spin_orbit_eV": 6.56}, "structure": {"cell": {"a": 5.741, "c": 11.493}, "sites": [["Ba", "2a", 0, 0, 0], ["Sr", "2c", 0, 0.5, 0.25], ["Cd", "2b", 0, 0, 0.5], ["Cd", "2d", 0, 0.5, 0.75], ["F", "8g", 0.2095, 0.2357, 0.3877], ["F", "8g", 0.229, 0.7295, 0.855]], "relaxed_in": "r²SCAN", "starting_structure": "a calculated one from the Alexandria database"}, "ground_state": {"method": "r²SCAN", "program": "dft", "energy_above_hull_meV_per_atom": 49, "band_gap_eV": 5.14, "magnetic_order": "none"}, "notes_on_the_results": {"notes": ["Spin–orbit coupling doesn't change the gap in r²SCAN on this structure, and so is taken not to change HSE06's."], "on_the_method": {"known_error": "In our tests on 19 halides to which it gave over 6 eV, HSE06 was 2 eV narrower than the measured gap on average."}}, "run_times": {"this_property": ["HSE06 single point with band energies (12 atoms, 32 k-points, bands at 4 k-points): 19 s on 16 vCPUs (Intel Xeon).", "r²SCAN+SOC single point with band energies (12 atoms, 4×4×4 k-mesh, with a search for the band edges over many further k-points): 28 s on 16 vCPUs (Intel Xeon).", "Together these used 13 vCPU-minutes.", "Of these, the runs added for a study of the band edges with spin–orbit coupling (methods run: r²SCAN+SOC) used 7.5 vCPU-minutes.", "A calculation may also rest on runs that weren't added for it."]}}